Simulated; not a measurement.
{"material": "amorphous As₃₆Se₆₄", "nominal_atomic_percent": {"As": 36.0, "Se": 64.0}, "how_its_cells_were_made": "A learned potential (a NEP) cooled 6 melts of about 100 atoms (starting temperature 1200 K) at 0.7 K/ps, under 0.3 GPa, and another, PET-MAD, annealed them. VASP, in r²SCAN+rVV10 without spin, then relaxed each glass's atoms and volume at 0 K. The melts were cooled under a load, which was chosen to bring six trial glasses near their measured densities. So fast a quench leaves more disorder than a real glass has, and the composition may really crystallise or unmix.", "cell": "Number 1 of 6. One cell's values scatter about the glass's.", "atoms_in_the_cell": {"As": 36, "Se": 64}, "structure": {"method": "A learned potential's quench, last relaxed in r²SCAN+rVV10 by our DFT code.", "cubic_cell_side_angstrom": 14.328, "positions_angstrom": {"As": [[1.88, 5.6, 12.34], [1.33, 10.1, 8.68], [0.72, 2.51, 4.43], [10.85, 4.1, 7.1], [8.13, 8.88, 14.2], [9.91, 2.4, 4.06], [12.97, 6.57, 12.66], [5.94, 13.68, 9.81], [12.42, 1.33, 11.65], [6.61, 4.47, 1.95], [9.67, 5.12, 10.49], [4.85, 10.0, 1.25], [9.53, 10.09, 6.07], [0.72, 13.6, 7.57], [11.76, 9.18, 3.45], [8.64, 5.3, 13.76], [10.42, 9.15, 9.41], [1.4, 0.59, 11.14], [6.96, 0.22, 6.53], [4.48, 8.63, 11.71], [13.56, 11.8, 5.16], [11.42, 9.76, 13.22], [6.67, 8.21, 5.24], [4.68, 2.61, 10.89], [4.73, 9.98, 8.77], [3.01, 13.24, 0.84], [7.42, 14.01, 14.24], [2.45, 12.54, 5.92], [0.51, 5.76, 8.92], [9.12, 13.63, 11.33], [0.02, 8.43, 1.14], [14.2, 5.67, 5.66], [3.81, 9.81, 3.56], [2.05, 10.84, 12.94], [8.99, 5.88, 4.68], [6.19, 5.88, 10.18]], "Se": [[12.52, 6.54, 9.13], [1.15, 12.61, 3.92], [5.58, 6.62, 12.42], [13.87, 3.15, 1.37], [8.64, 3.55, 1.08], [9.13, 0.96, 13.09], [1.53, 4.76, 4.16], [11.34, 13.85, 10.44], [13.93, 1.64, 9.82], [4.36, 1.05, 9.11], [4.56, 2.43, 5.34], [1.52, 11.31, 0.94], [5.79, 12.7, 7.61], [10.73, 3.28, 9.42], [11.82, 1.06, 3.42], [10.14, 1.89, 6.43], [3.7, 7.87, 9.53], [6.98, 9.22, 1.96], [9.58, 7.13, 0.7], [2.6, 2.45, 12.15], [3.77, 7.36, 4.0], [13.16, 13.98, 6.16], [5.03, 12.37, 1.82], [14.09, 4.48, 12.14], [1.29, 1.82, 2.19], [12.64, 11.8, 13.54], [8.78, 13.39, 5.39], [8.77, 5.36, 7.05], [2.12, 10.19, 6.41], [2.4, 7.63, 1.07], [8.78, 14.18, 1.85], [3.04, 11.5, 9.71], [14.22, 11.41, 11.87], [9.77, 10.57, 0.45], [5.74, 0.57, 4.5], [13.94, 11.72, 8.54], [14.08, 8.53, 3.57], [8.0, 0.59, 9.6], [11.81, 11.63, 3.53], [4.27, 4.58, 9.54], [14.26, 0.47, 13.03], [7.8, 8.88, 7.26], [14.19, 3.96, 7.45], [2.43, 1.61, 5.91], [10.6, 4.44, 12.65], [5.16, 2.45, 1.85], [7.86, 12.57, 3.4], [6.27, 9.9, 10.65], [12.1, 1.61, 1.16], [5.66, 10.41, 4.93], [9.8, 10.24, 11.45], [3.36, 12.88, 12.8], [13.13, 6.44, 0.81], [7.12, 4.34, 4.33], [11.34, 8.47, 5.73], [10.97, 4.59, 4.05], [2.24, 5.41, 0.48], [10.29, 11.16, 8.07], [12.74, 8.77, 9.94], [5.66, 1.45, 14.16], [1.33, 7.03, 7.04], [0.75, 7.75, 12.22], [4.73, 7.19, 6.17], [7.55, 3.99, 10.79]]}}, "density": {"method": "The volume that VASP's r²SCAN+rVV10 gave after the learned potential's quench.", "known_error": "It was about 4% under the measured density in 32 chalcogenide glasses and films.", "g_per_cm3": 4.38}, "thermal_conductivity": {"method": "Calculated by the harmonic theory of Allen and Feldman, in r²SCAN+rVV10 without spin, by our plane-wave PAW DFT code. That relaxed the cell's atoms again at its volume, to 0.003 eV/Å, and found its force constants by perturbation theory, at 300 eV and Γ. They were interpolated to 4×4×4 wavevectors, with the long-ranged forces of the Born charges. A mode's diffusivity sums its couplings to the others by the heat flux, and we gave that sum's delta function a Gaussian's standard deviation of 0.38 meV, which is four spacings of the lower half of the modes. The modes have Bose–Einstein statistics, and the structure is frozen at every temperature. Anharmonicity, the long free paths of sound waves, any electrons' heat and a film's interfaces are left out.", "known_error": "It usually reads low, and it failed its check on changes. For about 35 chalcogenide glasses and films at room temperature, it gave a median of about 0.75 of the measured value, and 0.6 to 1.15 for eight in ten. Most bulk selenides read about 0.7, as did Ge₂Sb₂Te₅, the best-measured film, while one laboratory's films and two Te-rich glasses mostly read high. It followed the changes among bulk Ge–Ga–Se glasses, but among like tellurides it did worse than assuming none. Other temperatures are unchecked, and many such glasses soften or crystallise below 600 K.", "at_300_k_w_per_m_k": 0.146, "along_x_y_and_z_at_300_k_w_per_m_k": [0.16, 0.125, 0.155], "by_temperature_w_per_m_k": {"100 K": 0.131, "150 K": 0.14, "200 K": 0.143, "250 K": 0.145, "300 K": 0.146, "400 K": 0.148, "500 K": 0.148, "600 K": 0.148}}, "dielectric_response": {"method": "Perturbation theory in r²SCAN+rVV10 by our DFT code, on one shifted k-point, with the ions' part from the harmonic modes at Γ. One soft mode can dominate that part in a cell.", "known_error": "These weren't checked against measurements, and defect levels in a quenched cell's gap can inflate them. In 99 chalcogenide cells the electronic constant was a median 6% above that of a method in VASP, and the static one 9%.", "electronic_dielectric_constant": 7.66, "static_dielectric_constant": 10.1, "mean_born_charges_e": {"As": 1.64, "Se": -0.92}}, "run_times": ["r²SCAN+rVV10 relaxation, perturbation theory with a field and Allen–Feldman sums in our DFT code (100 atoms): 1,183 s on 16 vCPUs (AMD EPYC)."]}